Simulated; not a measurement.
{"formula": "Dy2RuB6", "space_group": "Pbam", "property": "Bader charges", "method": {"name": "r²SCAN, with Bader's analysis of the density", "program": "our DFT code", "known_error": "In our tests on ten compounds of lanthanides with 4f in the core, our DFT code's charge on the lanthanide was 0.03 to 0.08 e higher than VASP's, and no other element's differed by more."}, "notes": ["Sites are numbered by element in the order of the structure's list, and are given only where an element's atoms differ by 0.05 e or more.", "A Bader charge is not an oxidation state: in a salt it's usually smaller, and in an alloy it also counts how the atoms share the space.", "Our own script averages the atoms' charges, and gives any maximum of the density on a bond between two like atoms of a non-metal or metalloid to those atoms.", "Electrons between the atoms, as in an electride, count as an atom's unless the density has a maximum there.", "The remaining notes are on the crystal's structure and ground state.", "Dy is calculated as trivalent, with its 4f electrons held in the core, so their moment and levels are left out. Its PAW file is pslibrary's, regenerated with an added f projector that was set by agreement with VASP."], "values": {"mean_charges_e": {"Dy": 1.64, "Ru": -0.01, "B": -0.55}, "charges_of_unlike_sites_e": {"Dy1": 1.56, "Dy2": 1.72, "B1": -0.52, "B2": -0.46, "B3": -0.81, "B4": -0.47, "B5": -0.52, "B6": -0.5}, "mean_basin_volumes_Å3": {"Dy": 13.4, "Ru": 14.6, "B": 9.1}}, "structure": {"cell": {"a": 9.131, "b": 11.492, "c": 3.658}, "sites": [["Dy", "4g", 0.0561, 0.1272, 0], ["Dy", "4g", 0.1771, 0.414, 0], ["Ru", "4g", 0.1378, 0.6788, 0], ["B", "4h", 0.0159, 0.2871, 0.5], ["B", "4h", 0.0539, 0.5674, 0.5], ["B", "4h", 0.1116, 0.9692, 0.5], ["B", "4h", 0.1323, 0.8143, 0.5], ["B", "4h", 0.2096, 0.2332, 0.5], ["B", "4h", 0.2472, 0.5801, 0.5]], "relaxed_in": "r²SCAN", "starting_structure": "a calculated one from the Materials Project"}, "ground_state": {"method": "r²SCAN", "program": "our DFT code", "energy_above_hull_meV_per_atom": 0, "magnetic_order_without_4f_moments": "none"}, "run_times": {"this_property": ["Our DFT code, r²SCAN single point with Bader charges (36 atoms, 240 k-points): 36 s on 16 vCPUs (AMD EPYC)."]}}